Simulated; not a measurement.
{"series": "Scattering at one chosen face of each conductor, with one of its outermost Al atoms missing from the cell", "what_changes": "the conductor, and with it the face", "about": "These values are gathered from the members' own records, and the series may have further members that aren't given here. A pair of members is compared in the methods that have both. The methods disagree on it if two put it in opposite orders, each by more than any stated margin, and it's otherwise too close to tell if one is within that margin. Signs are counted likewise. A percentage is null where the mean size is within the margin. Agreement between methods doesn't show that they're right.", "quantities": [{"quantity": "the defect's cross-section, in Å²", "methods_and_checks": ["Plane-wave PAW DFT in the DFT code gave the probabilities with which the face reflects each Bloch state at the Fermi level of a half-infinite crystal into each other one. Boltzmann's equation then gave what that costs a current along the face, with the crystal's own band velocities and one mean free path for all states. Nothing is fitted. Structures were relaxed in r²SCAN (with rVV10 under a sheet), in cells about 1 nm wide, but for steps and ordered layers. A learned potential first relaxed any defects and roughness, and annealed or melted any cover that was laid at random, which may have ordered. All methods share those structures. Faces and their endings were chosen by their geometry, and not by their energies. drift_lost is 0 for a face that keeps every electron's velocity along it, and 1 for a diffuse one, and it passes 1 where electrons are turned back. One minus it is the specularity that gives a thick film the same resistivity under Fuchs' boundary condition on this crystal's own Fermi surface. That isn't the one that the free-electron formula would fit, nor the share that keeps its wavevector. The added resistivity times the thickness is for one such face on a film that is much thicker than the mean free path, and doesn't depend on that path. Both are means over the current's directions in the face, unless one is named. A point defect's cross-section is the rise in drift_lost over the flat bare face's, times the area for each defect. The atoms are frozen. Left out are roughness on scales beyond the cell, any conduction by surface states or by a covering layer itself, collisions while an electron lingers at the face, and a thin film's own quantised bands. This method missed its lab check. The main method differed from 14 measured rises in resistivity of thin single-crystal films, of 6 elemental metals, by a factor of 1.8 on average (all too low), with a guessed roughness or cover and the other face diffuse. In the one magnet it was over fourfold too low. It differed from 12 measured effects of covering or roughening a face by a factor of 2.0 on average, and on differences between one metal's covers did hardly better than predicting none. Nearly all of those measurements are from one laboratory. No compound has a firm check. Earlier calculations of scattering at faces missed too. For adsorbates in eight small cells, a cutoff of 570 eV, a thicker slab and a denser self-consistent mesh each moved drift_lost by at most 1.5%, four times the summed k-points by at most 3% (but one bare face's by 7%), and a deeper and finer relaxation by at most 6%. Cells 1.5 times as wide moved it by at most 3% for four rough faces and by +13% for an oxidised one, and raised four lone adsorbates' cross-sections by 0 to 23%. A smearing of 0.2 eV can itself change a face's reflections. Quantum wave packets, in tight-binding models fitted to DFT, were run on wide unrelaxed films 4 to 10 nm thick, with a lifetime of 15 fs. Their rise over the bulk's resistivity was the following multiple of this model's for the same finite film: 1.07 to 1.4 for rough Cu(111) and Cu(100), 1.4 to 1.6 for rough Rh(111), 1.6 to 2.4 for rough Mo(100), 0.8 to 0.9 for flat Cu(111), 1.2 to 1.3 for flat Rh(111), and 1.6 to 1.9 for flat Mo(100). On flat Cu(100) they gave a rise of 2 to 4%, where this model gives under 0.5%."], "members": [{"member": "CoAl(110)"}, {"member": "CuAl2(110), ending in Al that lies 1.35 Å above the next layer, of Al (cut 1)", "note": "It has one in each 163 Å².", "r²SCAN": 37.0, "PBEsol": 34.7, "LAK": 37.2}, {"member": "IrAl(110)", "note": "It has one in each 101 Å². Its own record has a doubt."}, {"member": "NiAl(110)", "note": "It has one in each 93 Å².", "r²SCAN": 27.2, "PBEsol": 27.0, "LAK": 26.2}, {"member": "RhAl(110)", "note": "It has one in each 100 Å². Its own record has a doubt."}, {"member": "RuAl(110)", "note": "It has one in each 101 Å².", "r²SCAN": 34.9, "PBEsol": 32.2, "LAK": 37.9}]}, {"quantity": "the rise in resistivity times thickness for one defect on each nm², in µΩ cm nm", "methods_and_checks": ["Plane-wave PAW DFT in the DFT code gave the probabilities with which the face reflects each Bloch state at the Fermi level of a half-infinite crystal into each other one. Boltzmann's equation then gave what that costs a current along the face, with the crystal's own band velocities and one mean free path for all states. Nothing is fitted. Structures were relaxed in r²SCAN (with rVV10 under a sheet), in cells about 1 nm wide, but for steps and ordered layers. A learned potential first relaxed any defects and roughness, and annealed or melted any cover that was laid at random, which may have ordered. All methods share those structures. Faces and their endings were chosen by their geometry, and not by their energies. drift_lost is 0 for a face that keeps every electron's velocity along it, and 1 for a diffuse one, and it passes 1 where electrons are turned back. One minus it is the specularity that gives a thick film the same resistivity under Fuchs' boundary condition on this crystal's own Fermi surface. That isn't the one that the free-electron formula would fit, nor the share that keeps its wavevector. The added resistivity times the thickness is for one such face on a film that is much thicker than the mean free path, and doesn't depend on that path. Both are means over the current's directions in the face, unless one is named. A point defect's cross-section is the rise in drift_lost over the flat bare face's, times the area for each defect. The atoms are frozen. Left out are roughness on scales beyond the cell, any conduction by surface states or by a covering layer itself, collisions while an electron lingers at the face, and a thin film's own quantised bands. This method missed its lab check. The main method differed from 14 measured rises in resistivity of thin single-crystal films, of 6 elemental metals, by a factor of 1.8 on average (all too low), with a guessed roughness or cover and the other face diffuse. In the one magnet it was over fourfold too low. It differed from 12 measured effects of covering or roughening a face by a factor of 2.0 on average, and on differences between one metal's covers did hardly better than predicting none. Nearly all of those measurements are from one laboratory. No compound has a firm check. Earlier calculations of scattering at faces missed too. For adsorbates in eight small cells, a cutoff of 570 eV, a thicker slab and a denser self-consistent mesh each moved drift_lost by at most 1.5%, four times the summed k-points by at most 3% (but one bare face's by 7%), and a deeper and finer relaxation by at most 6%. Cells 1.5 times as wide moved it by at most 3% for four rough faces and by +13% for an oxidised one, and raised four lone adsorbates' cross-sections by 0 to 23%. A smearing of 0.2 eV can itself change a face's reflections. Quantum wave packets, in tight-binding models fitted to DFT, were run on wide unrelaxed films 4 to 10 nm thick, with a lifetime of 15 fs. Their rise over the bulk's resistivity was the following multiple of this model's for the same finite film: 1.07 to 1.4 for rough Cu(111) and Cu(100), 1.4 to 1.6 for rough Rh(111), 1.6 to 2.4 for rough Mo(100), 0.8 to 0.9 for flat Cu(111), 1.2 to 1.3 for flat Rh(111), and 1.6 to 1.9 for flat Mo(100). On flat Cu(100) they gave a rise of 2 to 4%, where this model gives under 0.5%."], "members": [{"member": "CoAl(110)"}, {"member": "CuAl2(110), ending in Al that lies 1.35 Å above the next layer, of Al (cut 1)", "note": "It has one in each 163 Å².", "r²SCAN": 4.85, "PBEsol": 4.34, "LAK": 5.0}, {"member": "IrAl(110)", "note": "It has one in each 101 Å². Its own record has a doubt."}, {"member": "NiAl(110)", "note": "It has one in each 93 Å².", "r²SCAN": 3.77, "PBEsol": 3.71, "LAK": 3.64}, {"member": "RhAl(110)", "note": "It has one in each 100 Å². Its own record has a doubt."}, {"member": "RuAl(110)", "note": "It has one in each 101 Å².", "r²SCAN": 3.8, "PBEsol": 3.5, "LAK": 4.16}]}]}